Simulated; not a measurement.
{"formula": "Rb2AuBr5", "space_group": "I4mm", "property": "electric field gradients and quadrupole couplings", "method": {"name": "r²SCAN+rVV10", "program": "dft", "known_error": "These runs use's own PAW data, which differ from the ground state's."}, "notes": ["The gradients are for atoms at rest. Vzz is the tensor's principal value of largest size. A coupling is the size of eQVzz/h, for the isotope's tabulated quadrupole moment Q (Stone, IAEA, INDC(NDS)-0833, 2021). A site's number counts its element's sites in the structure's order.", "Spin–orbit coupling is left out, which can move the gradients at and beside Au. In our tests it moved some heavy elements' by next to nothing, and Bi's in Bi₂Se₃ by over half."], "caution": "Some of these results are doubtful; see the notes after them.", "values": {"sites": {"Rb": {"Vzz_1e21_V_per_m2": -0.77, "asymmetry": 0.95, "isotope": "87Rb", "quadrupole_coupling_size_MHz": 2.48, "highest_NQR_line_MHz": 1.41}, "Au": {"Vzz_1e21_V_per_m2": -3.04, "asymmetry": 0.0, "Vzz_axis": "along c", "isotope": "197Au", "quadrupole_coupling_size_MHz": 40.2, "highest_NQR_line_MHz": 20.1}, "Br1": {"Vzz_1e21_V_per_m2": 1.32, "asymmetry": 0.0, "isotope": "79Br", "quadrupole_coupling_size_MHz": 9.83, "highest_NQR_line_MHz": 4.92}, "Br2": {"Vzz_1e21_V_per_m2": 50.5, "asymmetry": 0.04, "isotope": "79Br", "quadrupole_coupling_size_MHz": 377, "highest_NQR_line_MHz": 189}}}, "structure": {"cell": {"a": 7.78, "c": 9.056}, "sites": [["Rb", "4b", 0, 0.5, 0], ["Au", "2a", 0, 0, 0.2343], ["Br", "2a", 0, 0, 0.894], ["Br", "8c", 0.2255, 0.2255, 0.2539]], "relaxed_in": "r²SCAN+rVV10", "starting_structure": "a calculated one from the Alexandria database"}, "ground_state": {"method": "r²SCAN+rVV10", "program": "dft", "energy_above_hull_meV_per_atom": 28, "magnetic_order": "none"}, "notes_on_the_results": {"notes": ["By Löwdin's projections in the DFT code, Au's d orbitals hold 9.43 electrons, and dxy + dx²−y² − (dxz + dyz)/2 − dz² is −0.45, with z along the axis of Vzz. These counts move charge from anions to cations, so they compare only between sites with like neighbours, and to about 0.03 electron. A positive imbalance makes Vzz more positive, but uneven p orbitals, which aren't counted, often outweigh it.", "The gradient at Au is less sure than the known error says. Those of linear gold(I) were 11 to 38% too small, and those of square-planar gold(III) up to 1.9 mm/s off, most of all where the measured one is near zero.", "Where the asymmetry is near 1, Vzz's sign and axis say little.", "The remaining notes are on the crystal's structure and ground state.", "In our tests on compounds of Rh, Ir, Pd, Pt or Au with oxygen or a halogen, so narrow a gap in r²SCAN+rVV10 was typically 45 to 65% narrower than HSE06's, which may itself be too wide."]}, "run_times": {"this_property": ["r²SCAN+rVV10 single point with electric field gradients (8 atoms, 128 k-points): 9 s on 4 vCPUs (Intel Xeon).", "r²SCAN+rVV10 single point (8 atoms, 128 k-points): 33 s on 4 vCPUs (Intel Xeon).", "Together these used 2.8 vCPU-minutes."]}}